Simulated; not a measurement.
{"material": "amorphous Dy₀.₆Hf₀.₄O₁.₇ on SiGe₃", "family": "amorphous insulators on silicon, germanium and other cubic channels", "design": {"channel": "SiGe3", "host": "Dy", "guest": "Hf", "share": 0.4, "nitrogen": 0}, "what": "one periodic stack of amorphous Dy₀.₆Hf₀.₄O₁.₇ and SiGe₃(001), with two interfaces", "formula": "Dy26Hf17Ge64O89Si24", "method": "A stack is periodic, with two abrupt interfaces on SiGe₃(001), and has no native oxide, interlayer, hydrogen or fixed charge. The insulator has just enough extra anions to take the electrons of the faces' cut bonds. The channel is an unstrained, ordered cell of eight atoms, and not a random alloy. The insulator was melted and quenched between the faces by the learned potential PET-MAD, with every mass set to 25 u, under restraints that keep the channel whole, its back bonds free of anions, the anions apart and the film unpolarised. Then r²SCAN relaxed it for up to about eight steps at one k-point, with the channel's inner planes held, and lined up the two sides by the potentials at their atoms. The insulator's edges are medians over 6 cells of the glass alone, which PET-MAD quenched and r²SCAN relaxed. They are from PBE0 with 1/ε∞ of exact exchange, in one snapshot of PET-MAD's zero-point and 300 K vibrations. The channel's edges are HSE06's at r²SCAN's lattice, with the valence edge raised as spin–orbit coupling raises r²SCAN's. The code is our DFT code, but for the channel's lattice and spin–orbit shift and the glass's ε∞, which are VASP's.", "check_against_measurements": {"summary": "This method failed its check, against internal photoemission from one group on 12 channels and photoemission from seven groups on silicon. Between channels, a change in the insulator's conduction edge over the channel's valence edge was 0.68 eV off (root mean square), where 0.5 was allowed and predicting no change gives 0.70. A change of insulator was 0.69 eV off for electrons, against 0.64, and 0.87 for holes, against 0.92. Without silica, both were about twice as far off as predicting no change. Against internal photoemission, the conduction edges of insulators other than silica lay 0.5 eV too low on silicon, on average, and 0.5 eV too high on germanium. Barriers for holes were 0.7 eV too high on average, and Al₂O₃'s and HfO₂'s on silicon 0.9 to 2.3 eV too high. Nine of the alloy channels weren't compared, SiGe among them. The channel's gap, which the barrier for electrons subtracts, is unchecked, as are the density, the permittivity and the bonds.", "properties": {}}, "known_limit": "Where our DFT code holds a lanthanide's 4f shell in the core, it uses pslibrary's PAW files with an added f projector. That projector was set by agreement with VASP, so a repeat in VASP isn't wholly independent.", "caveats": ["The potential feels no long-range field, and it sets where the ions near the interface end up, and so the interface's dipole. Melting eight pairs again in r²SCAN moved their mean barriers by up to 0.7 eV, and the standard errors leave that out.", "A stack has a gap if r²SCAN gives it over 0.3 eV at its one k-point. The others are averaged in, and the mean is unsound if they are the majority.", "The learned potential treated Dy as Y. DFT has Dy with its 4f shell in the core, so the edges leave out any 4f levels.", "By our own rule, a cell is partly crystallised if its cations' strongest Bragg peak is over half a perfect crystal's. Glassy ones have 0.15 to 0.4 of it, and some lie between.", "The hybrid's gaps of these glasses can miss those of real films by about 2 eV either way. Silica's is 9.9 eV against a measured 8.9 (Afanas'ev and Stesmans, 2000)."], "this_stack": {"electron_barrier_ev": 2.013, "hole_barrier_ev": 3.231, "r2scan_gap_at_one_k_point_ev": 0.779}, "mean_of_all_stacks": {"electron_barrier_ev": 2.362, "hole_barrier_ev": 2.882, "percent_with_a_gap": 70.0}, "partly_crystallised": false, "strongest_bragg_peak_of_the_cations": 0.288, "mean_atom_of_the_channel_faces": {"bonds_to_insulator_anions": 2.062, "bonds_to_insulator_cations": 0.0, "bonds_along_the_face": 0.0, "share_with_under_four_bonds": 0.062}, "largest_force_left_ev_angstrom": 0.086, "quench_ps": 14.1, "structure_from_learned_potential": {"lattice_angstrom": [[11.229, 0.0, 0.0], [0.0, 11.229, 0.0], [0.0, 0.0, 30.556]], "sites_fractional": [["Ge", 0.0041, 0.985, 0.4722], ["Ge", 0.2559, 0.2825, 0.4662], ["Ge", 0.9735, 0.4796, 0.459], ["Ge", 0.2648, 0.7498, 0.4588], ["Ge", 0.4953, 0.9762, 0.4518], ["Ge", 0.774, 0.2585, 0.4523], ["Ge", 0.4977, 0.4586, 0.4615], ["Ge", 0.7729, 0.7784, 0.4655], ["Ge", 0.3616, 0.1273, 0.4171], ["Ge", 0.3803, 0.6066, 0.4162], ["Ge", 0.8891, 0.1096, 0.4133], ["Ge", 0.8648, 0.6251, 0.416], ["Si", 0.1273, 0.3849, 0.4136], ["Si", 0.126, 0.8738, 0.4158], ["Si", 0.6302, 0.3682, 0.4095], ["Si", 0.6436, 0.8752, 0.4107], ["Si", 0.2457, 0.9973, 0.3695], ["Si", 0.25, 0.5001, 0.3676], ["Si", 0.7546, 0.0037, 0.3663], ["Si", 0.7466, 0.5014, 0.3678], ["Ge", 0.0059, 0.2501, 0.3691], ["Ge", 0.9987, 0.7501, 0.3705], ["Ge", 0.4957, 0.2455, 0.3685], ["Ge", 0.5046, 0.7461, 0.3703], ["Ge", 0.1264, 0.1236, 0.3216], ["Ge", 0.3736, 0.3764, 0.3216], ["Ge", 0.1264, 0.6236, 0.3216], ["Ge", 0.3736, 0.8764, 0.3216], ["Ge", 0.6264, 0.1236, 0.3216], ["Ge", 0.8736, 0.3764, 0.3216], ["Ge", 0.6264, 0.6236, 0.3216], ["Ge", 0.8736, 0.8764, 0.3216], ["Ge", 0.0014, 0.9986, 0.2746], ["Ge", 0.2486, 0.2514, 0.2746], ["Ge", 0.0014, 0.4986, 0.2746], ["Ge", 0.2486, 0.7514, 0.2746], ["Ge", 0.5014, 0.9986, 0.2746], ["Ge", 0.7486, 0.2514, 0.2746], ["Ge", 0.5014, 0.4986, 0.2746], ["Ge", 0.7486, 0.7514, 0.2746], ["Ge", 0.3736, 0.1236, 0.2287], ["Ge", 0.3736, 0.6236, 0.2287], ["Ge", 0.8736, 0.1236, 0.2287], ["Ge", 0.8736, 0.6236, 0.2287], ["Si", 0.1264, 0.3764, 0.2287], ["Si", 0.1264, 0.8764, 0.2287], ["Si", 0.6264, 0.3764, 0.2287], ["Si", 0.6264, 0.8764, 0.2287], ["Si", 0.2486, 0.9986, 0.1837], ["Si", 0.2486, 0.4986, 0.1837], ["Si", 0.7486, 0.9986, 0.1837], ["Si", 0.7486, 0.4986, 0.1837], ["Ge", 0.0014, 0.2514, 0.1837], ["Ge", 0.0014, 0.7514, 0.1837], ["Ge", 0.5014, 0.2514, 0.1837], ["Ge", 0.5014, 0.7514, 0.1837], ["Ge", 0.1264, 0.1236, 0.1378], ["Ge", 0.3736, 0.3764, 0.1378], ["Ge", 0.1264, 0.6236, 0.1378], ["Ge", 0.3736, 0.8764, 0.1378], ["Ge", 0.6264, 0.1236, 0.1378], ["Ge", 0.8736, 0.3764, 0.1378], ["Ge", 0.6264, 0.6236, 0.1378], ["Ge", 0.8736, 0.8764, 0.1378], ["Ge", 0.009, 0.9939, 0.0903], ["Ge", 0.2462, 0.2565, 0.088], ["Ge", 0.0011, 0.5004, 0.0892], ["Ge", 0.2592, 0.7413, 0.0919], ["Ge", 0.4956, 0.0088, 0.0904], ["Ge", 0.7532, 0.2436, 0.0911], ["Ge", 0.506, 0.4925, 0.0874], ["Ge", 0.7461, 0.7568, 0.0904], ["Ge", 0.3615, 0.1258, 0.0401], ["Ge", 0.3857, 0.6272, 0.0405], ["Ge", 0.8767, 0.1141, 0.0431], ["Ge", 0.8611, 0.6178, 0.0452], ["Si", 0.1456, 0.3995, 0.0399], ["Si", 0.1394, 0.8657, 0.0478], ["Si", 0.6291, 0.3577, 0.043], ["Si", 0.642, 0.9063, 0.0482], ["Si", 0.2763, 0.9604, 0.9994], ["Si", 0.2394, 0.553, 0.9882], ["Si", 0.7156, 0.0614, 0.9904], ["Si", 0.7647, 0.4665, 0.0005], ["Ge", 0.9827, 0.2877, 0.0113], ["Ge", 0.0099, 0.7332, 0.0053], ["Ge", 0.5012, 0.2375, 0.9897], ["Ge", 0.517, 0.7823, 0.0044], ["O", 0.7491, 0.7751, 0.8092], ["O", 0.4891, 0.2886, 0.9341], ["Dy", 0.7293, 0.969, 0.8239], ["O", 0.5279, 0.8451, 0.7837], ["Dy", 0.9529, 0.8769, 0.5641], ["Dy", 0.2419, 0.7068, 0.7327], ["O", 0.6407, 0.8489, 0.8769], ["O", 0.7526, 0.1954, 0.9698], ["O", 0.1425, 0.8583, 0.6915], ["O", 0.4424, 0.5105, 0.6064], ["Dy", 0.0435, 0.4498, 0.5683], ["Dy", 0.8015, 0.6183, 0.7692], ["O", 0.9649, 0.0636, 0.5951], ["Dy", 0.5999, 0.4373, 0.9042], ["Hf", 0.6343, 0.2166, 0.7241], ["O", 0.1854, 0.8574, 0.7845], ["Dy", 0.2951, 0.963, 0.6568], ["Hf", 0.2806, 0.92, 0.8475], ["O", 0.9606, 0.6291, 0.8113], ["Dy", 0.9749, 0.2592, 0.7498], ["O", 0.2582, 0.0695, 0.723], ["Hf", 0.5755, 0.1493, 0.633], ["Hf", 0.6248, 0.8863, 0.5618], ["O", 0.937, 0.9141, 0.7626], ["Hf", 0.7903, 0.1526, 0.9076], ["Hf", 0.5727, 0.7299, 0.8331], ["O", 0.642, 0.087, 0.8777], ["O", 0.7754, 0.9837, 0.557], ["O", 0.3387, 0.3168, 0.8001], ["Dy", 0.5096, 0.1878, 0.5312], ["Dy", 0.1472, 0.1236, 0.5509], ["O", 0.6044, 0.7791, 0.9551], ["O", 0.7956, 0.5517, 0.6992], ["O", 0.9924, 0.084, 0.698], ["O", 0.4085, 0.5934, 0.7298], ["O", 0.107, 0.9483, 0.5205], ["O", 0.068, 0.7453, 0.5915], ["Hf", 0.0302, 0.1794, 0.6402], ["Dy", 0.1259, 0.4587, 0.6822], ["O", 0.7781, 0.2804, 0.7553], ["O", 0.0138, 0.542, 0.5083], ["O", 0.9976, 0.3354, 0.8196], ["Dy", 0.8185, 0.4063, 0.6486], ["O", 0.0743, 0.6219, 0.7174], ["Dy", 0.8323, 0.9464, 0.7013], ["O", 0.9938, 0.5383, 0.6339], ["O", 0.32, 0.3811, 0.6716], ["O", 0.7083, 0.0936, 0.6787], ["O", 0.1867, 0.9971, 0.9615], ["O", 0.3936, 0.8825, 0.9809], ["O", 0.6793, 0.507, 0.9619], ["O", 0.3685, 0.0221, 0.8922], ["O", 0.8063, 0.6333, 0.897], ["O", 0.1705, 0.2884, 0.5146], ["O", 0.2575, 0.7304, 0.5154], ["Hf", 0.8289, 0.1547, 0.5533], ["Hf", 0.7791, 0.7896, 0.9197], ["Dy", 0.5994, 0.6054, 0.5645], ["O", 0.2276, 0.6372, 0.6557], ["O", 0.7555, 0.9805, 0.9478], ["O", 0.8951, 0.802, 0.6586], ["Hf", 0.5343, 0.7325, 0.7269], ["O", 0.5981, 0.62, 0.7765], ["Dy", 0.0003, 0.8085, 0.8231], ["O", 0.6246, 0.0902, 0.7728], ["O", 0.9001, 0.8639, 0.4884], ["O", 0.116, 0.0037, 0.8569], ["O", 0.774, 0.4645, 0.8153], ["O", 0.3071, 0.5357, 0.9428], ["O", 0.3308, 0.1012, 0.5324], ["Dy", 0.2699, 0.6277, 0.8786], ["O", 0.57, 0.4956, 0.5093], ["O", 0.2289, 0.4938, 0.5696], ["Hf", 0.1774, 0.3994, 0.8175], ["O", 0.9607, 0.1144, 0.5081], ["O", 0.9686, 0.1265, 0.9103], ["O", 0.6393, 0.3193, 0.6653], ["O", 0.1199, 0.5008, 0.8689], ["O", 0.3547, 0.0542, 0.8097], ["Dy", 0.2938, 0.6709, 0.5872], ["O", 0.2849, 0.5496, 0.8105], ["Hf", 0.319, 0.3735, 0.6047], ["O", 0.0706, 0.1222, 0.7843], ["Hf", 0.7327, 0.296, 0.8218], ["O", 0.6705, 0.1988, 0.582], ["O", 0.2832, 0.8644, 0.5999], ["O", 0.889, 0.3978, 0.9854], ["Hf", 0.0414, 0.1647, 0.8492], ["O", 0.7292, 0.5414, 0.6124], ["O", 0.5673, 0.0827, 0.9816], ["Dy", 0.5296, 0.9573, 0.9219], ["O", 0.5376, 0.9908, 0.5096], ["O", 0.4056, 0.3345, 0.4851], ["O", 0.4419, 0.2447, 0.5975], ["O", 0.475, 0.1348, 0.6944], ["O", 0.3991, 0.8452, 0.7093], ["O", 0.1837, 0.0985, 0.6266], ["Dy", 0.5012, 0.4758, 0.6763], ["O", 0.5618, 0.3236, 0.8379], ["Dy", 0.9237, 0.504, 0.8636], ["Hf", 0.7457, 0.6843, 0.6565], ["O", 0.6934, 0.7534, 0.5142], ["O", 0.5291, 0.9986, 0.6027], ["O", 0.7725, 0.3277, 0.8877], ["O", 0.7083, 0.7751, 0.6007], ["O", 0.1508, 0.362, 0.7476], ["O", 0.5691, 0.6561, 0.6681], ["O", 0.4812, 0.7642, 0.5609], ["O", 0.5158, 0.5702, 0.8601], ["O", 0.1557, 0.7906, 0.8766], ["Dy", 0.4648, 0.4745, 0.7947], ["O", 0.9374, 0.8015, 0.959], ["O", 0.8825, 0.8881, 0.8761], ["O", 0.7072, 0.1989, 0.5003], ["O", 0.1951, 0.2539, 0.8606], ["O", 0.3803, 0.8683, 0.4631], ["O", 0.5102, 0.3472, 0.7382], ["Dy", 0.3933, 0.1979, 0.858], ["O", 0.8439, 0.145, 0.8356], ["O", 0.8723, 0.3651, 0.4774], ["O", 0.1421, 0.3184, 0.6155], ["O", 0.9763, 0.32, 0.682], ["O", 0.912, 0.288, 0.5928], ["O", 0.7042, 0.7962, 0.7121], ["Dy", 0.3455, 0.9078, 0.5362], ["Hf", 0.1059, 0.9838, 0.743], ["Dy", 0.3227, 0.2583, 0.7307], ["O", 0.3983, 0.7844, 0.8559], ["Dy", 0.0454, 0.9397, 0.9204], ["O", 0.123, 0.6382, 0.9801], ["Hf", 0.0555, 0.711, 0.6544], ["Dy", 0.4481, 0.0005, 0.7531]]}, "structure_after_r2scan": {"lattice_angstrom": [[11.229, 0.0, 0.0], [0.0, 11.229, 0.0], [0.0, 0.0, 30.556]], "sites_fractional": [["Ge", 0.0003, 0.9866, 0.4686], ["Ge", 0.255, 0.2832, 0.4642], ["Ge", 0.9725, 0.4808, 0.4584], ["Ge", 0.2638, 0.751, 0.4565], ["Ge", 0.4918, 0.978, 0.451], ["Ge", 0.7722, 0.2606, 0.4521], ["Ge", 0.4956, 0.4598, 0.4609], ["Ge", 0.7684, 0.7799, 0.4649], ["Ge", 0.3607, 0.128, 0.4165], ["Ge", 0.3786, 0.6064, 0.4159], ["Ge", 0.8848, 0.1119, 0.4131], ["Ge", 0.8622, 0.6251, 0.4162], ["Si", 0.1263, 0.3869, 0.4133], ["Si", 0.1252, 0.8732, 0.4152], ["Si", 0.6294, 0.37, 0.4098], ["Si", 0.6411, 0.8779, 0.4108], ["Si", 0.2457, 0.9964, 0.3688], ["Si", 0.2496, 0.4999, 0.3669], ["Si", 0.7542, 0.0035, 0.3657], ["Si", 0.7459, 0.5016, 0.3672], ["Ge", 0.0054, 0.2503, 0.3688], ["Ge", 0.997, 0.75, 0.3699], ["Ge", 0.4959, 0.2468, 0.3682], ["Ge", 0.5044, 0.7462, 0.37], ["Ge", 0.1264, 0.1236, 0.3216], ["Ge", 0.3736, 0.3764, 0.3216], ["Ge", 0.1264, 0.6236, 0.3216], ["Ge", 0.3736, 0.8764, 0.3216], ["Ge", 0.6264, 0.1236, 0.3216], ["Ge", 0.8736, 0.3764, 0.3216], ["Ge", 0.6264, 0.6236, 0.3216], ["Ge", 0.8736, 0.8764, 0.3216], ["Ge", 0.0014, 0.9986, 0.2746], ["Ge", 0.2486, 0.2514, 0.2746], ["Ge", 0.0014, 0.4986, 0.2746], ["Ge", 0.2486, 0.7514, 0.2746], ["Ge", 0.5014, 0.9986, 0.2746], ["Ge", 0.7486, 0.2514, 0.2746], ["Ge", 0.5014, 0.4986, 0.2746], ["Ge", 0.7486, 0.7514, 0.2746], ["Ge", 0.3736, 0.1236, 0.2287], ["Ge", 0.3736, 0.6236, 0.2287], ["Ge", 0.8736, 0.1236, 0.2287], ["Ge", 0.8736, 0.6236, 0.2287], ["Si", 0.1264, 0.3764, 0.2287], ["Si", 0.1264, 0.8764, 0.2287], ["Si", 0.6264, 0.3764, 0.2287], ["Si", 0.6264, 0.8764, 0.2287], ["Si", 0.2486, 0.9986, 0.1837], ["Si", 0.2486, 0.4986, 0.1837], ["Si", 0.7486, 0.9986, 0.1837], ["Si", 0.7486, 0.4986, 0.1837], ["Ge", 0.0014, 0.2514, 0.1837], ["Ge", 0.0014, 0.7514, 0.1837], ["Ge", 0.5014, 0.2514, 0.1837], ["Ge", 0.5014, 0.7514, 0.1837], ["Ge", 0.1264, 0.1236, 0.1378], ["Ge", 0.3736, 0.3764, 0.1378], ["Ge", 0.1264, 0.6236, 0.1378], ["Ge", 0.3736, 0.8764, 0.1378], ["Ge", 0.6264, 0.1236, 0.1378], ["Ge", 0.8736, 0.3764, 0.1378], ["Ge", 0.6264, 0.6236, 0.1378], ["Ge", 0.8736, 0.8764, 0.1378], ["Ge", 0.0058, 0.9958, 0.0905], ["Ge", 0.2452, 0.2568, 0.0884], ["Ge", 0.9979, 0.5025, 0.0895], ["Ge", 0.2562, 0.7434, 0.0914], ["Ge", 0.4943, 0.009, 0.0905], ["Ge", 0.7505, 0.2461, 0.0912], ["Ge", 0.5033, 0.4942, 0.0878], ["Ge", 0.7446, 0.7579, 0.0906], ["Ge", 0.3584, 0.1246, 0.0403], ["Ge", 0.3817, 0.6269, 0.0396], ["Ge", 0.8726, 0.1142, 0.0429], ["Ge", 0.8569, 0.6185, 0.0446], ["Si", 0.1437, 0.4003, 0.04], ["Si", 0.1329, 0.8668, 0.0473], ["Si", 0.6257, 0.3597, 0.0432], ["Si", 0.6388, 0.9054, 0.0472], ["Si", 0.2682, 0.962, 0.9991], ["Si", 0.2328, 0.5532, 0.9885], ["Si", 0.713, 0.0586, 0.9908], ["Si", 0.7601, 0.4664, 0.9999], ["Ge", 0.9753, 0.2924, 0.016], ["Ge", 0.0044, 0.7344, 0.0052], ["Ge", 0.5008, 0.2342, 0.9921], ["Ge", 0.5097, 0.7848, 0.0046], ["O", 0.7535, 0.7719, 0.8086], ["O", 0.4843, 0.2867, 0.9374], ["Dy", 0.7107, 0.9649, 0.8218], ["O", 0.5364, 0.8547, 0.7833], ["Dy", 0.9573, 0.8792, 0.5595], ["Dy", 0.234, 0.7096, 0.7289], ["O", 0.6294, 0.8449, 0.876], ["O", 0.7492, 0.1915, 0.9686], ["O", 0.1369, 0.8594, 0.6883], ["O", 0.4333, 0.5148, 0.6056], ["Dy", 0.0339, 0.4519, 0.5674], ["Dy", 0.7889, 0.6091, 0.7685], ["O", 0.9642, 0.0615, 0.5934], ["Dy", 0.5913, 0.4275, 0.9043], ["Hf", 0.6255, 0.2193, 0.7224], ["O", 0.1736, 0.8529, 0.7819], ["Dy", 0.2915, 0.9663, 0.6547], ["Hf", 0.2675, 0.9106, 0.8446], ["O", 0.9504, 0.6184, 0.8086], ["Dy", 0.9649, 0.2549, 0.7476], ["O", 0.2499, 0.0689, 0.7218], ["Hf", 0.5648, 0.1505, 0.6316], ["Hf", 0.6165, 0.8876, 0.5611], ["O", 0.9279, 0.9109, 0.759], ["Hf", 0.7833, 0.1434, 0.9066], ["Hf", 0.5611, 0.7259, 0.8332], ["O", 0.6309, 0.083, 0.8769], ["O", 0.7726, 0.9785, 0.5574], ["O", 0.3294, 0.3094, 0.7976], ["Dy", 0.5044, 0.1905, 0.5298], ["Dy", 0.1427, 0.1265, 0.5493], ["O", 0.594, 0.7789, 0.9545], ["O", 0.7837, 0.5465, 0.698], ["O", 0.9849, 0.0839, 0.6959], ["O", 0.4003, 0.5965, 0.7301], ["O", 0.1091, 0.9512, 0.5182], ["O", 0.0647, 0.7402, 0.5886], ["Hf", 0.0242, 0.18, 0.6383], ["Dy", 0.116, 0.4587, 0.6805], ["O", 0.7699, 0.2774, 0.7541], ["O", 0.0064, 0.5462, 0.5078], ["O", 0.988, 0.3283, 0.8178], ["Dy", 0.8086, 0.4043, 0.6465], ["O", 0.0648, 0.6232, 0.7145], ["Dy", 0.8257, 0.9447, 0.6979], ["O", 0.9836, 0.5383, 0.6323], ["O", 0.3111, 0.3843, 0.6703], ["O", 0.6979, 0.0934, 0.6786], ["O", 0.1818, 0.9974, 0.9599], ["O", 0.387, 0.8852, 0.9813], ["O", 0.6828, 0.505, 0.9588], ["O", 0.3617, 0.0088, 0.8893], ["O", 0.8078, 0.6367, 0.8947], ["O", 0.1666, 0.2884, 0.512], ["O", 0.2507, 0.7321, 0.5129], ["Hf", 0.8235, 0.1502, 0.5522], ["Hf", 0.7716, 0.7887, 0.9191], ["Dy", 0.5871, 0.6084, 0.5649], ["O", 0.2201, 0.6386, 0.654], ["O", 0.7476, 0.9777, 0.947], ["O", 0.8868, 0.8, 0.6552], ["Hf", 0.5282, 0.7346, 0.7268], ["O", 0.5878, 0.6219, 0.7767], ["Dy", 0.9725, 0.803, 0.8204], ["O", 0.6086, 0.1054, 0.7754], ["O", 0.8987, 0.8635, 0.4862], ["O", 0.1064, 0.9986, 0.8547], ["O", 0.7574, 0.4545, 0.8138], ["O", 0.2955, 0.5329, 0.9422], ["O", 0.3266, 0.1048, 0.5311], ["Dy", 0.2511, 0.621, 0.8783], ["O", 0.5628, 0.4971, 0.5097], ["O", 0.2198, 0.4947, 0.5678], ["Hf", 0.1676, 0.3919, 0.8161], ["O", 0.9555, 0.1101, 0.5074], ["O", 0.9617, 0.1216, 0.9085], ["O", 0.629, 0.321, 0.6638], ["O", 0.1059, 0.4926, 0.8678], ["O", 0.3405, 0.0469, 0.8076], ["Dy", 0.2819, 0.6748, 0.5844], ["O", 0.2785, 0.5376, 0.8128], ["Hf", 0.3113, 0.3775, 0.6032], ["O", 0.0593, 0.1168, 0.7823], ["Hf", 0.7153, 0.2835, 0.8206], ["O", 0.6649, 0.1936, 0.5814], ["O", 0.2717, 0.8684, 0.5978], ["O", 0.8857, 0.3966, 0.9869], ["Hf", 0.0305, 0.1586, 0.847], ["O", 0.7221, 0.5426, 0.6108], ["O", 0.5643, 0.0806, 0.9826], ["Dy", 0.5236, 0.9578, 0.9225], ["O", 0.5323, 0.9942, 0.5088], ["O", 0.4041, 0.3338, 0.4835], ["O", 0.4358, 0.2493, 0.5961], ["O", 0.4655, 0.1362, 0.6937], ["O", 0.3933, 0.8468, 0.7092], ["O", 0.1803, 0.1038, 0.6258], ["Dy", 0.4922, 0.4772, 0.6759], ["O", 0.546, 0.3183, 0.8387], ["Dy", 0.9103, 0.496, 0.8613], ["Hf", 0.7376, 0.6826, 0.6556], ["O", 0.6893, 0.7566, 0.5141], ["O", 0.517, 0.9998, 0.6022], ["O", 0.7606, 0.3187, 0.8859], ["O", 0.6848, 0.7744, 0.6024], ["O", 0.1405, 0.3602, 0.746], ["O", 0.5612, 0.6555, 0.6689], ["O", 0.4706, 0.768, 0.5588], ["O", 0.5143, 0.5656, 0.8603], ["O", 0.1426, 0.7866, 0.8758], ["Dy", 0.4568, 0.4709, 0.7952], ["O", 0.9302, 0.8008, 0.9585], ["O", 0.87, 0.8905, 0.8758], ["O", 0.7048, 0.2001, 0.5001], ["O", 0.1863, 0.2466, 0.8584], ["O", 0.3769, 0.8707, 0.4617], ["O", 0.5013, 0.3499, 0.7369], ["Dy", 0.3813, 0.1881, 0.8546], ["O", 0.8321, 0.1371, 0.834], ["O", 0.8745, 0.3631, 0.4769], ["O", 0.1346, 0.3222, 0.6142], ["O", 0.9681, 0.3198, 0.6802], ["O", 0.9051, 0.2854, 0.5914], ["O", 0.699, 0.7953, 0.7111], ["Dy", 0.3365, 0.9108, 0.534], ["Hf", 0.0981, 0.9806, 0.7408], ["Dy", 0.3136, 0.2584, 0.7283], ["O", 0.3838, 0.771, 0.8482], ["Dy", 0.0402, 0.9346, 0.9187], ["O", 0.1177, 0.64, 0.9801], ["Hf", 0.0476, 0.7107, 0.6519], ["Dy", 0.4405, 0.0025, 0.7518]]}, "definitions": "The barrier for holes is the channel's valence edge less the insulator's, and that for electrons is the insulator's conduction edge less the channel's. By our own rule, the glass's valence edge passes over one filled level for every 20 anions, which in oxides usually puts it 0.2 to 0.7 eV under the highest, and with nitrogen can put it further. Its conduction edge passes over up to as many empty levels that are spread over fewer than ten atoms.", "run_times": ["r²SCAN and HSE06 on the channel's crystal in our DFT code (8 atoms): 227 s on 16 vCPUs (AMD EPYC).", "melt, quench and vibrations of the glass with PET-MAD, 6 runs (100 atoms): 856 to 1,541 s each on 4 vCPUs (AMD EPYC, Intel Xeon).", "r²SCAN relaxation of the glass in our DFT code, 6 runs (100 atoms): 119 to 404 s each on 16 vCPUs (AMD EPYC, Intel Xeon).", "levels of the glass in our DFT code, once with HSE06 and twice with dielectric-dependent PBE0, 6 runs (100 atoms): 365 to 754 s each on 16 vCPUs (AMD EPYC).", "melt and quench of the insulator on the channel with PET-MAD, 10 runs (220 atoms): 492 to 1,207 s each on 16 vCPUs (AMD EPYC, Intel Xeon).", "r²SCAN relaxation of the stack in our DFT code, 10 runs (220 atoms): 220 to 451 s each on 16 vCPUs (AMD EPYC)."]}